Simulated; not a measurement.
{"formula": "Ba5Ta4O15", "space_group": "P-3m1", "property": "refractive index and optical absorption", "method": {"name": "r²SCAN by independent particles, moved to HSE06's gap, without excitons, local fields, phonons or spin–orbit coupling", "program": "dft", "known_error": "In our tests on 54 crystals with direct gaps over 1.2 eV, it missed the refractive index measured below the gap by 3% on average, while Abbe numbers were about a quarter too high, and absorption near the edge was often only half the measured."}, "notes": ["The onsets share the error of HSE06's gap. In our tests on 35 oxides of early transition metals to which it gave over 4 eV, HSE06's gap was always wider than the measured one, mostly an edge of absorption, by 1.0 eV on average.", "The remaining notes are on the crystal's structure and ground state.", "In a wide-gap oxide of Ti, V, Nb, Ta, Mo or W, the gap in r²SCAN is typically 0 to 15% below the measured edge of absorption, by our tests.", "With spin–orbit coupling a gap in r²SCAN is usually too narrow, so it needn't be nearer the real one than the gap without."], "caution": "Some of these results are doubtful; see the notes after them.", "structure": {"cell": {"a": 5.8, "c": 11.849}, "sites": [["Ba", "1a", 0, 0, 0], ["Ba", "2d", "1/3", "2/3", 0.2114], ["Ba", "2d", "1/3", "2/3", 0.5679], ["Ta", "2c", 0, 0, 0.3137], ["Ta", "2d", "1/3", "2/3", 0.8962], ["O", "3e", 0.5, 0, 0], ["O", "6i", 0.1633, 0.8367, 0.3859], ["O", "6i", 0.1689, 0.8311, 0.8093]], "relaxed_in": "r²SCAN", "starting_structure": "a measured one from the Crystallography Open Database"}, "values": {"refractive_index_at_long_wavelengths": 2.06, "electronic_permittivity": 4.26, "refractive_index_at_589_nm": 2.11, "refractive_index_at_589_nm_by_polarisation": {"across c": 2.14, "along c": 2.05}, "birefringence_at_long_wavelengths": 0.079, "birefringence_at_589_nm": 0.085, "abbe_number": 34, "onset_of_direct_absorption_at_1_per_μm_eV": 4.98, "onset_above_band_gap_eV": 0.43, "onset_of_direct_absorption_at_10_per_μm_eV": 5.34, "direct_absorption_at_589_nm_per_μm": 0, "efficiency_of_an_ideal_solar_cell_0.5_μm_thick_by_direct_absorption_percent": 0.0}, "ground_state": {"method": "r²SCAN", "program": "dft", "energy_above_hull_meV_per_atom": 0, "magnetic_order": "none"}, "notes_on_the_results": {"notes": ["Every transition is moved up by 0.93 eV, which makes the least direct gap 4.57 eV, as in HSE06. The band gap in HSE06 is 4.55 eV, and without phonons nothing is absorbed between the two.", "The transition across r²SCAN's least direct gap, at A, is forbidden or nearly so: its Kane energy 2|p|²/m is under 0.01 eV. The first transition at that point whose mean Kane energy is 1 eV or more lies 0.56 eV higher.", "Direct absorption that is under 1 per μm, but can still matter in a thick piece, begins at the least direct gap of 4.57 eV.", "The polarisations' onsets lie close together: their spread, from where one reaches 1 per μm to where all do, is 0.06 eV.", "Up to 12 eV, the mean ε₂, smoothed, has peaks of 7.3 at 7.3 eV and 6.1 at 9.7 eV.", "Spin–orbit coupling, which is left out, narrows the least direct gap by 0.10 eV, and may move the onsets by as much."]}, "run_times": {"this_property": ["HSE06 single point with band energies (24 atoms, 36 k-points, bands at 1 k-point): 46 s on 16 vCPUs (AMD EPYC).", "r²SCAN single point with independent-particle optics, 2 runs (24 atoms, 75 k-points): 18 s (1 k-point for the optics, 87 empty bands) and 14 min (119 empty bands) on 4 vCPUs (AMD EPYC).", "Together these used 71 vCPU-minutes."]}}